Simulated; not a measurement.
{"formula": "MgHg2S3", "space_group": "Cmc2_1", "property": "point defect", "of": {"defect": "Li on Mg's site"}, "method": {"name": "r²SCAN+rVV10 supercell at one k-point, searched from several starting structures in PBEsol, corrected for its size, and set against HSE06's band edges", "program": "VASP 6.6.1, with our DFT code for the band edges and the permittivity, and pydefect 0.10.1 for the correction", "known_error": "Twenty-four acceptors' levels were 0.26 eV from measured ones on average, and mostly too deep; formation energies were 0.5 eV off for Schottky and Frenkel pairs, nearly all in halides, and a like calculation of neutral oxygen vacancies was 0.8 eV off."}, "notes": ["Charges from +1 to −1 were calculated, in a supercell of 48 atoms whose images lie 9.8 Å apart. There, at one mean-value k-point, away from Γ, VASP relaxed eight defect structures with PBEsol, and then, with r²SCAN+rVV10, the best at each charge that the defect held. A relaxation stops, often at its first step in the second functional, once it is predicted to gain under 4 meV more in the first or 8 meV in the second, and that gain is counted. One that runs out of steps may have up to 50 meV left. The size correction (after Kumagai and Oba) uses a static permittivity of 12.3 to 14.3 by axis.", "Only the nearest neighbours are listed, so longer bonds may be left out.", "The remaining notes are on the crystal's structure and ground state.", "Without spin–orbit coupling, a narrow gap in r²SCAN+rVV10 of a compound of Sb, Te, Hg or Tl can be too wide as well as too narrow."], "caution": "Some of these results are doubtful; see the notes after them.", "structure": {"cell": {"a": 12.297, "b": 7.113, "c": 6.719}, "sites": [["Mg", "4a", 0, 0.1656, 0], ["Hg", "8b", 0.1652, 0.3282, 0.4989], ["S", "4a", 0, 0.1514, 0.3625], ["S", "8b", 0.1608, 0.3306, 0.8799]], "relaxed_in": "r²SCAN+rVV10", "starting_structure": "a calculated one from the Alexandria database"}, "values": {"stable_charges": null, "transition_levels": null, "formation_energy_with_fermi_level_at_valence_band_top_eV": null, "formation_energy_with_fermi_level_in_mid_gap_eV": null}, "ground_state": {"method": "r²SCAN+rVV10", "program": "our DFT code", "energy_above_hull_meV_per_atom": 53, "magnetic_order": "none"}, "notes_on_the_results": {"notes": ["The band edges are HSE06's, by our DFT code, 1.8 eV apart. Aligned by the mean electrostatic potential, HSE06's valence-band top lies 0.37 eV below r²SCAN+rVV10's, and its conduction-band bottom 0.25 eV above r²SCAN+rVV10's, whose gap is 1.13 eV with the supercell's settings. These values leave out spin–orbit coupling, which narrows the ground state's gap by 0.03 eV. Unless it is said below, a deep level stays put while those edges move, so its depth changes by that edge's shift.", "The defect's levels aren't settled, since at a charge of +1 the whole cell rearranged. Started from the same rearrangement, the perfect supercell gains nothing that matters in PBEsol, so the rearrangement is the defect's own, and reaches too far for this cell.", "The study goes on without counting those runs of the defect, so none of the numbers below is settled. That leaves no calculated state at a charge of +1, though one there may be stable. It may lie far lower, so any formation energy below may be far too high, and any charge beyond those that were calculated is a guess. As the Fermi level rises through the gap, the defect's charge goes from 0 to −1. (0/−1) is shallow: no deeper state of its hole was found, and a hydrogen-like model with a calculated band mass of 0.79 free-electron masses binds it by roughly 0.063 eV.", "At a charge of −1, it has 4 S at 2.39 Å, where Mg had 4 S at 2.44 Å.", "Formation energy, not settled: 0.33 eV with the Fermi level in mid-gap (1.15 eV at the valence-band top and −0.54 eV at the conduction-band bottom), under the conditions of growth that favour the defect most, with chemical potentials, counted from the elements at 0 K, of −2.26 eV for Li and −3.38 eV for Mg, in equilibrium with solid MgS from the Materials Project, solid Li₂S from the Materials Project and solid MgS₂ (structure by analogy). Where the energy is below zero, the defect would form until it had moved the Fermi level. These energies put the crystal 53 meV per atom above its competing phases of other formulas, so it is taken as level with them, which narrows the chemical potentials' range or fixes them.", "At a charge of +1 at least one starting structure didn't settle, or rearranged the whole cell, and is left out.", "These further numbers aren't settled. A state at a charge of +1 isn't counted, since the whole cell rearranged. If it is counted, then by r²SCAN+rVV10's own states, at +1 and −1, (+1/−1) lies 0.14 eV above the valence-band top."]}, "run_times": {"this_property": ["Our DFT code, r²SCAN single point, 2 runs (12 atoms): 12 s (36 k-points) and 14 s (128 k-points) on 4 vCPUs (AMD EPYC).", "Our DFT code, r²SCAN single point with band energies, 2 runs (12 atoms, 36 k-points): 11 s (bands at 4 k-points) and 29 s (bands at 57 k-points) on 4 vCPUs (AMD EPYC).", "Our DFT code, HSE06 single point (12 atoms, 64 k-points): 79 s on 16 vCPUs (AMD EPYC).", "Our DFT code, r²SCAN single point with band energies (12 atoms, 64 k-points, bands at 4 k-points): 18 s on 4 vCPUs (AMD EPYC).", "Our DFT code, r²SCAN DFPT Γ-point phonons, permittivity and Born charges with their ground state (12 atoms, 96 k-points, 288-point k-mesh for the density and further k-points of its own for the field's response): 2.7 min on 16 vCPUs (AMD EPYC).", "pydefect, finite-size charge corrections, 8 runs: 2 to 3 s each on 4 vCPUs (AMD EPYC), summing to 17 s.", "Its runs, timed or not, include those on the perfect crystal, and any on an element, but not those behind its hull of competing phases."]}}